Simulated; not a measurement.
{"formula": "CuHg2BS4", "space_group": "I-4", "property": "surface energy and band edges", "of": {"face": "(1 0 2)", "terminations": ["half a plane of S, with CuHg2BS at 0.35 Å beneath it as cut", "half a plane of S, with 2 S at 1.33 Å beneath it as cut"]}, "method": {"name": "r²SCAN on a slab", "program": "dft"}, "notes": ["The cut leaves half of one plane on each side, and a face that ends in a whole plane can have very different values.", "The cut breaks 6.1 Hg–S (2.55 to 2.61 Å), 3.0 Cu–S (2.29 Å) and 1.8 B–S (1.94 Å) bonds per nm², for the two new faces together.", "The slab's two sides differ, so its energy and stress are their means, and any pair of numbers is in the order of the terminations.", "The slab is bare and stoichiometric. A learned potential (PET-OMat) chose its cut.", "The values leave out spin–orbit coupling.", "The remaining notes are on the crystal's structure and ground state.", "r²SCAN puts Cu's and Ag's filled d levels too high, so such a compound's gap is typically 0.6 to 1.1 eV too narrow, and can close."], "caution": "Some of these results are doubtful; see the notes after them.", "values": {"mean_surface_energy_J_per_m2": null, "ionisation_energy_eV": null, "electron_affinity_eV": null}, "structure": {"cell": {"a": 5.493, "c": 10.195}, "sites": [["Cu", "2a", 0, 0, 0], ["Hg", "2b", 0, 0, 0.5], ["Hg", "2c", 0, 0.5, 0.25], ["B", "2d", 0, 0.5, 0.75], ["S", "8g", 0.1786, 0.2794, 0.8638]], "relaxed_in": "r²SCAN", "starting_structure": "a calculated one from the Alexandria database", "slab": {"atoms": 144, "thickness_A": 16.8, "surface_cell": {"a": 5.49, "b": 29.97, "gamma": 90.0}}}, "ground_state": {"method": "r²SCAN", "program": "dft", "energy_above_hull_meV_per_atom": 34, "magnetic_order": "none"}, "notes_on_the_results": {"notes": ["As cut, the slab has an electric field inside, from a polar cut or from charge that passes between its sides, and it wasn't relaxed. Another termination of this face needn't have one. Such a field tilts a slab's levels, and makes its energy depend on its thickness. So its figures are unreliable, and none is given as a value."], "on_the_method": {"known_error": "None applies, since it gives no value."}}, "run_times": {"this_property": ["The learned potential PET-OMat, first guess at the structure, which DFT may not use (8 atoms): 8 s on 4 vCPUs (Intel Xeon).", "The learned potential PET-OMat, screening and relaxations of candidate slabs, 4 runs (at most 128 atoms): from 83 s (1 face) to 6.0 min (14 faces) on 16 vCPUs, summing to 11 min.", "r²SCAN relaxation in a fixed cell (32 atoms, 15 k-points, cell with vacuum, 8 steps): 94 s on 16 vCPUs (Intel Xeon).", "r²SCAN single point, 4 runs: from 17 s (8 atoms, 225 k-points) to 2.5 min (32 atoms, 18 k-points, cell with vacuum) on 4 vCPUs (Intel Xeon), summing to 3.8 min.", "r²SCAN relaxation in a fixed cell, 3 runs (cell with vacuum): from 78 s (48 atoms, 10 k-points, 6 steps) to 2.6 min (72 atoms, 10 k-points, 6 steps) on 16 vCPUs (Intel Xeon), summing to 6.2 min.", "r²SCAN single point, 18 runs: from 21 s (16 atoms, 108 k-points) to 12 min (144 atoms, 20 k-points, cell with vacuum) on 16 vCPUs (Intel Xeon), summing to 42 min.", "r²SCAN single point, 3 runs: from 32 s (8 atoms, 252 k-points) to 64 s (32 atoms, 6 k-points, cell with vacuum) on 4 vCPUs (Intel Xeon), summing to 2.5 min.", "r²SCAN single point with band energies, 2 runs (cell with vacuum): 1.8 min (48 atoms, 18 k-points, bands at 18 k-points) and 4.6 min (72 atoms, 12 k-points, bands at 22 k-points) on 16 vCPUs (Intel Xeon).", "r²SCAN single point with band energies, 2 runs (8 atoms, bands at 1 k-point): 14 s (5×5×5 k-mesh) and 15 s (128 k-points) on 4 vCPUs (Intel Xeon).", "HSE06 single point with band energies (8 atoms, 5×5×5 k-mesh, bands at 2 k-points): 38 s on 16 vCPUs (AMD EPYC).", "HSE06 single point, 2 runs (6 k-points, cell with vacuum): 2.7 min (32 atoms) and 6.8 min (48 atoms) on 16 vCPUs (Intel Xeon).", "Together these used 21 vCPU-hours.", "These runs were for 6 cuts of its faces together."]}}